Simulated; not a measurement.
{"defect": "interstitial F", "place": "2.4 Å from the electrode's outer plane at interface 1", "stack": "amorphous ZrO₂ between TiN(001) electrodes with 5.2 more O per nm²", "series": ["Interstitial F, in a stack of amorphous ZrO₂ between TiN(001) electrodes with 5.2 more O per nm², by its depth", "Interstitials at interface 1, in a stack of amorphous ZrO₂ between TiN(001) electrodes with 5.2 more O per nm², by the element", "Interstitial F at the interface, for amorphous ZrO₂ between electrodes, by the electrode"], "model": "The clean cell has 298 atoms and an area of 116 Å², with sides of 10.8 and 10.8 Å. It repeats the electrode and the oxide with no vacuum, so it's a shorted capacitor with two interfaces, whose outer planes of metal are 19.7 Å apart. The electrode is 5 atomic planes of rock-salt TiN(001). It has r²SCAN's lattice. The oxide has 6 O atoms beyond its formula for each interface. So thin a glass lies partly in layers along the electrodes. The learned potential PET-MAD melted the oxide and cooled it over 19 ps to its bulk's density, with springs that kept the electrode whole and the layers from mixing. r²SCAN took the lowest of 3 such stacks, tried 28 local disturbances on it (none of the last round lowered it by over 0.06 eV), and relaxed its atoms and period. It is one model, and a real interface has many structures. A barrier comes from a straight line through the oxide's inner potentials, extended towards the metal, though in a glass they can bend. ", "method": "Plane-wave PAW DFT, with waves that fade out about a cutoff of 510 eV and end at 561, a shifted 2×2×1 k-mesh and 0.2 eV of Gaussian smearing, extrapolated to none. The meta-GGA r²SCAN relaxed all the atoms. The screened hybrid HSE06, the meta-GGA LAK and the GGA PBEsol are single points on its structures. Each functional's last run had a search for lower electronic states, and a free spin unless a note says otherwise. A hybrid gives the oxide the widest gap of these, and is the least suited to the metal. The learned potential PET-MAD tried it in 14 voids of this region, and relaxed 28 more starts around the best. r²SCAN relaxed 5 of the resulting forms. Before r²SCAN's lowest form was chosen, another learned potential relaxed 64 distortions of the best so far, and r²SCAN relaxed 3 of the new forms that it gave. The lattice is the clean stack's. Every formation energy includes r²SCAN's step to a 4×4×1 mesh, which is −0.07 eV. The oxide's band edges are its bulk's in the same functional, lined up by the potential at its inner atoms. A glass's lie in the tails of its bands. The cell is neutral, so any charge on the defect comes from the electrodes, whose Fermi level sets it. Every value is for this cell's 8.6 × 10¹³ defects per cm², with no correction to a lone defect. Inside the oxide that density favours smaller charges, lowers a positive defect's levels and raises a negative one's. No value has vibrations or temperature.", "known_errors": "Against 10 measured barriers for electrons, in stacks with stoichiometric interfaces, HSE06 was 1.34 eV off on average (42% of their size), mostly too low. That failed our check, as it did no better between like cases than predicting no change. Against 8 measured barriers for electrons, in stacks with oxidised interfaces, HSE06 was 0.80 eV off on average (25% of their size), mostly too low. That failed our check, as it did no better between like cases than predicting no change. A defect's shift of the barrier had the measured sign in 9 of 9 cases in HSE06, as a median over sites, though 7 of those medians were under 0.1 eV. No formation energy or size of a shift was checked. Where this model's barriers differ from a real gate's, a defect inside the oxide can take another charge there, and its energy differs by about its charge times that. In r²SCAN, doubling the cell's area (at one k-point) lowered the formation energies of charged defects inside the oxide by 0.07 to 0.21 eV in HfO₂ (four cases, averaging 3.5% of their mean size) and by 0.4 to 0.5 eV in SiO₂ (three, 23%). It moved two in amorphous Al₂O₃ by −0.1 and +0.7 eV, the second of which had rebuilt the small cell's glass, and two at an interface by up to 0.06 eV. A harder search, from other random starts, agreed within 0.02 eV in 22 of 23 sampled cases, and lowered one O vacancy in a glass by 1.4 eV (23%). Both used only PET-MAD. Further starts from another learned potential lowered 5 of 50 cases by over 0.1 eV, by a median of 0.4 eV (19%) and up to 4.8, and the method says whether this case had those. No search annealed, so a lower form can still be missed, above all in a glass.", "notes": ["It's only metastable here: a relaxation in which the atom left this region gave a lower formation energy, of about −2.22 eV in r²SCAN.", "In r²SCAN the bonding also changed over 5 Å from the defect (Zr140–O268), which is particular to this model, and the bands' shifts include that dipole.", "The barrier's shift is this form's, and not the defect's in general. In r²SCAN another form is as low, within 0.01 eV, and at this cell's density shifts it by −0.10 eV instead of +0.19."], "conventions": "A formation energy exchanges atoms with F₂ molecules. Edges and peaks count from the Fermi level, and the near atoms' places from the defect, with z rising through the oxide from interface 1 to 2. The barrier runs from the Fermi level to the oxide's conduction edge. The bands' shift fades towards a far electrode because the two are shorted. The barrier's shift follows that of the bands back to the nearer interface, and a positive one raises the electrode's effective work function. A peak is one in the density of Kohn–Sham states on the oxide's atoms near the defect, between −5 and +2.8 eV, and isn't a charge transition level. An orbital of both spins that lay wholly on those atoms would count as two states.", "formation_energy_eV": {"HSE06": -1.87, "LAK": -2.21, "r²SCAN": -2.12, "PBEsol": -1.89}, "electron_barrier_of_the_clean_interface_eV": {"HSE06": 2.13, "LAK": 1.77, "r²SCAN": 1.78, "PBEsol": 1.55}, "shift_of_that_barrier_eV": {"HSE06": 0.21, "LAK": 0.19, "r²SCAN": 0.19, "PBEsol": 0.18}, "agreement_of_the_functionals": {"formation_energy": "the same sign in all, with a spread of 0.34 eV, or 17% of its mean size", "shift_of_the_barrier": "the same sign in all, with a spread of 0.03 eV, or 16% of its mean size"}, "relaxed_structure": {"r²SCAN": {"bonds_angstrom": {"F299": {"Zr175": 1.92}}, "new_bonds_between_host_atoms_angstrom": {"Zr140–O268": 2.42}, "largest_move_of_a_host_atom_angstrom": {"within 5 Å": 0.31, "beyond": 0.35}, "near_atoms_angstrom": {"F299": [0.0, 0.0, 0.0], "Zr175": [1.06, 1.18, 1.08], "O291": [-2.14, -0.74, -0.54], "O211": [0.94, -0.86, 2.07], "O227": [-0.12, 2.38, -0.54], "O202": [0.5, -2.35, -0.5], "O284": [-1.04, 1.31, 1.95], "N114": [0.15, -0.05, -2.58], "O252": [2.51, 0.5, -0.47], "Zr258": [-1.45, -2.61, 0.25], "O223": [-1.89, -1.4, 1.91], "Ti119": [-0.25, 2.0, -2.33], "Ti126": [-2.01, -0.47, -2.32], "Ti118": [2.22, 0.32, -2.27], "Ti125": [0.58, -2.13, -2.33], "Zr148": [-3.02, 0.23, 1.23], "Zr220": [-0.69, -0.25, 3.33]}}}, "other_minima_without_the_electronic_search": {"r²SCAN": [{"eV_higher": 0.07, "bonded_to": "one Ti and one Zr"}, {"eV_higher": 0.57, "bonded_to": "one Ti and one Zr"}]}, "electrons": {"HSE06": {"oxide_edges_nearest_the_defect_in_the_clean_stack_eV": {"valence": -2.94, "conduction": 2.12}, "those_edges_as_the_layer_of_defects_shifts_them_eV": {"valence": -2.79, "conduction": 2.28}, "peaks_that_it_adds_in_that_gap": "none found", "bader_electrons_gained_by_the_electrode": -0.43, "bader_charges": {"F299": -0.76, "Zr175": 2.73}, "their_changes_from_the_clean_stack": {"Zr175": 0.02}, "spin_on_the_near_atoms_muB": 0.0, "shift_of_the_oxide's_bands_eV_by_distance_from_that_interface": {"5 Å": 0.16, "8 Å": 0.14, "10 Å": 0.14, "13 Å": 0.12, "16 Å": 0.09}}, "LAK": {"oxide_edges_nearest_the_defect_in_the_clean_stack_eV": {"valence": -2.33, "conduction": 1.77}, "those_edges_as_the_layer_of_defects_shifts_them_eV": {"valence": -2.18, "conduction": 1.91}, "peaks_that_it_adds_in_that_gap": "none found", "bader_electrons_gained_by_the_electrode": -0.43, "bader_charges": {"F299": -0.75, "Zr175": 2.72}, "their_changes_from_the_clean_stack": {"Zr175": 0.02}, "spin_on_the_near_atoms_muB": 0.0, "shift_of_the_oxide's_bands_eV_by_distance_from_that_interface": {"5 Å": 0.15, "8 Å": 0.13, "10 Å": 0.13, "13 Å": 0.11, "16 Å": 0.08}}, "r²SCAN": {"oxide_edges_nearest_the_defect_in_the_clean_stack_eV": {"valence": -2.22, "conduction": 1.78}, "those_edges_as_the_layer_of_defects_shifts_them_eV": {"valence": -2.08, "conduction": 1.92}, "peaks_that_it_adds_in_that_gap": "none found", "bader_electrons_gained_by_the_electrode": -0.41, "bader_charges": {"F299": -0.74, "Zr175": 2.69}, "their_changes_from_the_clean_stack": {"Zr175": 0.02}, "spin_on_the_near_atoms_muB": 0.0, "shift_of_the_oxide's_bands_eV_by_distance_from_that_interface": {"5 Å": 0.15, "8 Å": 0.13, "10 Å": 0.13, "13 Å": 0.11, "16 Å": 0.08}}, "PBEsol": {"oxide_edges_nearest_the_defect_in_the_clean_stack_eV": {"valence": -1.94, "conduction": 1.55}, "those_edges_as_the_layer_of_defects_shifts_them_eV": {"valence": -1.81, "conduction": 1.68}, "peaks_that_it_adds_in_that_gap": "none found", "bader_electrons_gained_by_the_electrode": -0.39, "bader_charges": {"F299": -0.71, "Zr175": 2.57}, "their_changes_from_the_clean_stack": {"Zr175": 0.02}, "spin_on_the_near_atoms_muB": 0.0, "shift_of_the_oxide's_bands_eV_by_distance_from_that_interface": {"5 Å": 0.14, "8 Å": 0.12, "10 Å": 0.13, "13 Å": 0.1, "16 Å": 0.08}}}, "run_times": ["survey of an interstitial's places with the learned potential PET-MAD (299 atoms): 182 s on 16 vCPUs (Intel Xeon).", "search of the defect's forms with the learned potential PET-MAD (299 atoms): 436 s on 16 vCPUs (AMD EPYC).", "relaxation with r²SCAN, 10 runs (298 to 299 atoms): 122 to 1,163 s each on 16 vCPUs (AMD EPYC, AMD EPYC 9755, AMD EPYC 9R45, Intel Xeon, Intel Xeon 6975P-C, Intel Xeon Platinum 8488C).", "single point with r²SCAN, 4 runs (298 to 299 atoms): 236 to 1,994 s each on 32 vCPUs (AMD EPYC, AMD EPYC 9755).", "relaxations with a learned potential, and not DFT (299 atoms): 14 s on one shared H100.", "single point with HSE06 (298 atoms): 178 s on one H200.", "run in the DFT code that needed a larger machine (299 atoms): 2,674 s on 60 vCPUs (Intel Xeon).", "single point with HSE06 (299 atoms): 203 s on one H100.", "single point with LAK, 2 runs (298 to 299 atoms): 547 to 2,023 s each on 32 vCPUs (AMD EPYC, AMD EPYC 9755).", "single point with PBEsol, 2 runs (298 to 299 atoms): 448 to 1,503 s each on 32 vCPUs (AMD EPYC, AMD EPYC 9755)."]}